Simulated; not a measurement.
{"material": "amorphous Si₇₅Al₂₅ oxynitride with 51% N", "nominal_atomic_percent": {"Al": 10.02, "N": 30.55, "O": 29.35, "Si": 30.07}, "how_its_cells_were_made": "The learned potential PET-MAD-S 1.6 cooled 6 melts of about 99 atoms (starting temperature 3700 to 4300 K) at 82 to 94 K/ps, with its pressure corrected to DFT's, to 45% of their starting temperature, and then to 300 K in a few ps. VASP, in r²SCAN+rVV10 without spin, then relaxed each glass's atoms and volume at 0 K. Springs kept the hot anions from pairing. So fast a quench leaves more disorder than a real glass has, and the composition may really crystallise or unmix.", "cell": "Number 5 of 6. One cell's values scatter about the glass's.", "atoms_in_the_cell": {"Al": 9, "N": 31, "O": 29, "Si": 31}, "structure": {"method": "A learned potential's quench, last relaxed in r²SCAN+rVV10 by our DFT code.", "cubic_cell_side_angstrom": 10.518, "positions_angstrom": {"Al": [[4.32, 8.89, 6.04], [1.57, 3.42, 9.13], [6.54, 2.13, 6.21], [9.38, 0.78, 5.72], [4.13, 2.24, 10.26], [3.52, 1.43, 5.1], [1.66, 2.27, 1.82], [6.35, 2.69, 3.07], [4.04, 5.91, 4.44]], "N": [[10.33, 10.34, 4.4], [9.91, 2.57, 5.64], [3.63, 9.91, 2.38], [6.94, 4.73, 9.78], [8.9, 6.16, 8.21], [4.73, 0.53, 9.76], [6.83, 3.75, 7.09], [1.28, 5.64, 2.01], [5.57, 6.2, 1.12], [6.21, 0.96, 2.31], [3.26, 1.53, 1.25], [7.89, 6.03, 5.57], [8.81, 9.82, 2.18], [3.41, 10.12, 5.07], [7.55, 0.65, 5.98], [1.71, 8.29, 3.5], [0.26, 8.05, 1.1], [8.55, 8.59, 6.76], [9.74, 7.64, 3.82], [0.88, 0.62, 1.9], [7.24, 3.18, 4.65], [3.31, 3.01, 8.84], [0.78, 4.44, 7.26], [6.51, 9.79, 8.26], [7.04, 4.13, 2.07], [6.53, 7.0, 8.02], [9.31, 4.73, 3.68], [3.95, 8.56, 8.01], [2.2, 9.77, 10.26], [2.31, 2.36, 6.12], [2.29, 5.35, 4.8]], "O": [[2.55, 6.46, 7.04], [5.16, 8.23, 10.19], [3.76, 6.21, 9.51], [8.14, 6.77, 2.13], [0.66, 8.6, 6.23], [4.99, 3.42, 0.66], [9.42, 4.79, 0.96], [0.57, 5.08, 9.62], [0.7, 2.2, 8.26], [1.61, 7.47, 9.23], [10.22, 8.97, 8.96], [4.74, 1.8, 6.49], [9.05, 3.58, 8.69], [10.06, 0.24, 7.19], [7.7, 7.4, 10.37], [7.37, 0.03, 0.1], [3.78, 5.09, 2.87], [9.22, 1.94, 3.1], [6.88, 2.0, 9.03], [1.2, 3.34, 0.49], [10.51, 6.24, 5.78], [2.91, 0.46, 7.84], [6.47, 8.76, 1.9], [3.04, 7.47, 1.27], [5.36, 5.18, 5.25], [6.03, 8.82, 5.95], [1.66, 3.24, 3.2], [4.08, 7.73, 4.54], [4.47, 2.02, 3.66]], "Si": [[3.31, 2.03, 7.47], [0.85, 8.65, 10.04], [0.49, 4.82, 0.75], [10.07, 9.19, 7.34], [2.23, 4.74, 3.23], [0.39, 8.76, 4.6], [8.45, 5.0, 2.24], [7.19, 9.7, 6.66], [0.74, 2.72, 6.7], [7.96, 7.02, 6.98], [3.46, 10.12, 9.06], [5.66, 8.35, 8.59], [6.8, 7.36, 1.2], [9.35, 6.17, 4.67], [7.41, 3.5, 8.63], [4.27, 6.98, 0.34], [2.38, 10.51, 1.29], [7.5, 6.24, 9.23], [9.02, 3.1, 4.32], [7.21, 10.24, 1.67], [6.81, 4.65, 5.66], [2.95, 7.14, 8.42], [1.44, 5.6, 6.18], [6.07, 4.56, 0.74], [9.98, 4.87, 8.32], [1.58, 7.34, 2.04], [3.23, 9.04, 3.81], [6.39, 0.49, 9.42], [4.49, 0.9, 2.39], [10.0, 0.45, 2.86], [9.39, 8.18, 2.24]]}}, "density": {"method": "The volume that VASP's r²SCAN+rVV10 gave after the learned potential's quench.", "known_error": "It was 4% from the measured density (root mean square) in 45 oxide glasses and dense films.", "g_per_cm3": 2.87}, "thermal_conductivity": {"method": "Calculated by the harmonic theory of Allen and Feldman, in r²SCAN+rVV10 without spin, by our plane-wave PAW DFT code. That relaxed the cell's atoms again at its volume, to 0.003 eV/Å, and found its force constants by perturbation theory, at 500 eV and Γ. They were interpolated to 4×4×4 wavevectors, with the long-ranged forces of the Born charges. A mode's diffusivity sums its couplings to the others by the heat flux, and we gave that sum's delta function a Gaussian's standard deviation of 1.7 meV, which is four spacings of the lower half of the modes. The modes have Bose–Einstein statistics, and the structure is frozen at every temperature. Anharmonicity, the long free paths of sound waves, any electrons' heat and a film's interfaces are left out.", "known_error": "It usually reads low, and it failed its check on films. For about 55 bulk oxide glasses at room temperature, it gave a median 0.8 of the measured value, and 0.65 to 1.1 for eight in ten. About a quarter of those were measured as diffusivities, which we multiplied by our own heat capacities. For 19 oxide and nitride films the median was 0.8 too, but that range was 0.5 to 1.6, and it predicted the changes between one laboratory's films no better than assuming none. In–Zn and In–Ga–Zn oxides read 0.45 to 0.75, and no oxide of Hf or Zr could be checked. Other temperatures are nearly unchecked, and the cold values can be much lower still, as Si₃N₄'s was at 100 K.", "cautions": ["Some of these results are doubtful; see the notes after them."], "at_300_k_w_per_m_k": 1.25, "along_x_y_and_z_at_300_k_w_per_m_k": [1.26, 1.26, 1.23], "by_temperature_w_per_m_k": {"100 K": 0.484, "150 K": 0.762, "200 K": 0.973, "250 K": 1.13, "300 K": 1.25, "400 K": 1.41, "500 K": 1.51, "600 K": 1.57}, "notes_on_the_results": {"cautions": ["In this cell, halving or doubling the Gaussian changes the value at 100 K by 13%."]}}, "dielectric_response": {"method": "Perturbation theory in r²SCAN+rVV10 by our DFT code, on a shifted 2×2×2 mesh, with the ions' part from the harmonic modes at Γ. One soft mode can dominate that part in a cell.", "known_error": "These weren't themselves checked against measurements. In 356 oxide cells both constants were a median 2% above those of a method in VASP, whose static constant erred by about 25% against measured oxides. That one was 1.6 to 1.8 times too high for five of nine films with much La or Zr, and only 0.4 to 0.6 of the four highest measured constants, those of Nb₂O₅, SrTa₂O₆, LaLuO₃ and a bismuth borate.", "electronic_dielectric_constant": 3.25, "static_dielectric_constant": 6.99, "mean_born_charges_e": {"Al": 2.71, "N": -2.25, "O": -1.89, "Si": 3.23}}, "run_times": ["r²SCAN+rVV10 relaxation, perturbation theory with a field and Allen–Feldman sums in our DFT code (100 atoms): 339 s on 16 vCPUs (AMD EPYC)."]}